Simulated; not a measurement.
{"formula": "Rb4CdBr6", "space_group": "R-3c", "property": "lattice thermal conductivity", "of": {"temperature_K": 600}, "method": {"name": "the phonons' Boltzmann equation with three-phonon, four-phonon and isotope scattering, and wave-like tunnelling between branches, on forces from r²SCAN+rVV10", "program": "The DFT code, phono3py 4.13 and FourPhonon 1.3, with our own scripts for the force constants", "known_error": "In our tests near 300 K, some in PBEsol, crystals that were too anharmonic for this method or had imaginary modes came out at 0.3 to 4 times the measured value."}, "notes": ["An element's sites are numbered in the order in which the structure lists them.", "Wavevectors q are in the reciprocal axes of the conventional cell.", "The remaining notes are on the crystal's structure and ground state.", "The gap of a halide in r²SCAN+rVV10 is typically 25 to 35% too narrow, by our tests."], "caution": "Some of these results are doubtful; see the notes after them.", "structure": {"cell": {"a": 12.919, "c": 16.189}, "sites": [["Rb", "6a", 0, 0, 0.25], ["Rb", "18e", 0.3773, 0, 0.25], ["Cd", "6b", 0, 0, 0], ["Br", "36f", 0.0304, 0.1908, 0.4]], "relaxed_in": "r²SCAN+rVV10", "starting_structure": "a measured one from the Crystallography Open Database"}, "values": {"conductivity_W_per_m_K": null}, "ground_state": {"method": "r²SCAN+rVV10", "program": "dft", "energy_above_hull_meV_per_atom": 0, "magnetic_order": "none"}, "notes_on_the_results": {"notes": ["The conductivity isn't settled, since in displacements as large as thermal motion's at 600 K the cubic forces are 44.7% of the harmonic ones, and we trust force constants of the lattice at rest only up to 30%. The fitted force constants give no imaginary phonon.", "Its phonons' widths are on average 14.7% of their frequencies, where we trust this perturbation theory only up to 8%. Without four-phonon scattering, whose calculated rates are unsure once they are so high, the mean width would be 9.3%. The solution itself came to 0.29 W/(m K), as a mean over directions. That and the figures below may be far off, and count as no values. In our tests, crystals that were too anharmonic mostly came out at 0.4 to 0.9 times their measured conductivities, but CuI at 4 times. The force constants were fitted to the forces in 64 randomly displaced supercells, with Born charges found by perturbation theory with r²SCAN.", "By direction, the solution came to 0.26 W/(m K) in the plane of a and b, and 0.35 along c.", "The heat capacity is 1.16 MJ/(m³ K). In displacements as large as classical thermal motion's, the cubic forces are 45% of the harmonic ones. The strongest bonds set that figure, which says little of a loosely held atom. Over all the modes, most of which carry little heat, the phonons' widths are on average 14.7% of their frequencies, and would be 9.3% without four-phonon scattering. Four-phonon collisions make 18% of the scattering of those that carry the heat.", "Half of the heat is carried by phonons below 23 cm⁻¹, and nine tenths below 73, in a spectrum that reaches 151. Half is carried by free paths of over 3.7 nm, in modes that hold 0.90% of the heat capacity. Half is carried by phonons that are faster than 1.4 km/s, and half by those that live longer than 2.2 ps. These medians follow whichever modes still carry the heat, so more scattering can raise them.", "By frequency, in steps of 10 cm⁻¹ from zero, the shares of the heat are 10, 36, 21, 11, 7, 2, 3, 3, 2 and 2%, with 4% above 100. By branch, counted from the lowest at each wavevector, the first 6 carry 20, 23, 19, 8, 6 and 2%, and the other 60 together 22%.", "These are the 8 modes with the largest shares of the heat on this mesh of 375 wavevectors, each with its number of equivalent wavevectors, its frequency, speed and lifetime, and their joint share: branch 3 at q = (1/5, 0, 0), ×6, 15 cm⁻¹, 2.5 km/s, 6.0 ps, 5.5%; branch 3 at q = (0, 0, 1/5), ×2, 12 cm⁻¹, 2.9 km/s, 14 ps, 3.7%; branch 2 at q = (1/5, 0, 0), ×6, 10 cm⁻¹, 1.6 km/s, 9.3 ps, 3.5%; branch 3 at q = (1/5, 0, 1/5), ×6, 19 cm⁻¹, 2.6 km/s, 4.5 ps, 3.5%; branch 1 at q = (1/5, 0, 0), ×6, 8 cm⁻¹, 1.4 km/s, 11 ps, 3.1%; branch 3 at q = (0, 1/5, 1/5), ×6, 20 cm⁻¹, 2.6 km/s, 3.7 ps, 3.0%; branch 2 at q = (0, 1/5, 1/5), ×6, 11 cm⁻¹, 1.5 km/s, 9.4 ps, 2.3%; branch 2 at q = (1/5, 0, 1/5), ×6, 11 cm⁻¹, 1.5 km/s, 8.3 ps, 2.2%. The modes nearest Γ also stand for the longer waves that the mesh misses, so their shares, and those of the lowest frequencies, depend on the mesh. The four-phonon rates are sampled at random, so the lifetime and share of a mode that is scattered mostly that way can be far off.", "It would be 10% higher without four-phonon scattering, the same with one isotope of each element, and the same by relaxation times. Tunnelling between modes gives 60% of it, or 0.17 W/(m K), which is left out of the shares of the heat above. Our own correction for the longest sound waves, which phono3py's mesh samples poorly, gives 5% of the conductivity. In grains of 100 nm, whose walls scatter every phonon, it is 0.28 W/(m K), or 97% as much. That includes 0.17 W/(m K) of tunnelling, which was calculated again with the walls' scattering added to the modes' widths. Of the heat in those grains, tunnelling aside, half is carried below 24 cm⁻¹ and nine tenths below 76, and the lowest three branches carry 60%. With tunnelling, the conductivity within such a grain is 0.26 W/(m K) along a, 0.26 along b and 0.33 along c. Tunnelling isn't calculated again for the mean values without four-phonon scattering and with one isotope of each element, but is held at 0.17 W/(m K).", "By the fitted force constants, the lowest optical mode at Γ is 23 cm⁻¹, with 56% of its kinetic energy on Rb (37% on Rb1 and 19% on Rb2) and 44% on Br; and the lowest mode of the waves that double the cell, at q = (1/2, 0, 1/2), is 24 cm⁻¹, with 47% of its kinetic energy on Br and 44% on Rb (25% on Rb2 and 20% on Rb1). Under 40 cm⁻¹ the fit can be off by tens of cm⁻¹, and can hide a weak instability. A mode can be low because its atoms are heavy, so these shares needn't show which atom is held most loosely.", "At 600 K its phonons are strongly damped. Heat then also shifts their frequencies, which is left out, and can change the value by a third or more.", "A separate calculation of its harmonic spectrum, by frozen waves, found no imaginary mode at its own wavevectors."]}, "run_times": {"this_property": ["Drawing of randomly displaced supercells: 2 s on 4 vCPUs (Intel Xeon).", "r²SCAN+rVV10 single point, 68 runs: from 9 s (66 atoms, 1 k-point) to 37 s (110 atoms, 4 k-points) on 16 vCPUs, summing to 19 min.", "r²SCAN DFPT permittivity and Born charges with their ground state (22 atoms, 3×3×3 k-mesh, further k-points of its own for the field's response): 22 s on 16 vCPUs (AMD EPYC).", "phono3py and FourPhonon, phonon Boltzmann transport with three-phonon scattering and randomly sampled four-phonon processes, after a fit of force constants to given forces (22 atoms, 375 three-phonon q-points): 5.0 min on 16 vCPUs (Intel Xeon).", "Together these used 6.4 vCPU-hours."]}}